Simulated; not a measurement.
{"formula": "Mg2AgGa", "space_group": "P4/mmm", "property": "plasma frequency and Fermi velocity", "method": {"name": "r²SCAN", "program": "The DFT code and BoltzTraP2 26.3.1", "known_error": "In our tests on 28 metals, its plasma frequencies missed the measured ones by 13% in the median and were mostly too high, most of all in the magnets Fe and FeSn, at 1.7 and 2.6 times the measured."}, "notes": ["BoltzTraP2 interpolated the bands from 256 irreducible k-points. The sums over the Fermi surface are at 300 K, without spin–orbit coupling. The plasma frequency is Drude's, unscreened. All electrons are taken to have one mean free path λ, which isn't calculated. Correlations that make electrons heavier are left out."], "values": {"plasma_frequency_eV": 8.21, "rms_fermi_velocity_1e5_m_per_s": 12.8, "resistivity_times_mean_free_path_1e-16_ohm_m2": 9.79, "lowest_plasma_frequency_eV": 7.45, "highest_plasma_frequency_eV": 8.57, "resistivity_times_mean_free_path_along_best_axis_1e-16_ohm_m2": 9.27, "resistivity_times_mean_free_path_along_worst_axis_1e-16_ohm_m2": 11.0}, "structure": {"cell": {"a": 3.355, "c": 6.495}, "sites": [["Mg", "2g", 0, 0, 0.2473], ["Ag", "1c", 0.5, 0.5, 0], ["Ga", "1d", 0.5, 0.5, 0.5]], "relaxed_in": "r²SCAN", "starting_structure": "a calculated one from the Alexandria database"}, "ground_state": {"method": "r²SCAN", "program": "dft", "energy_above_hull_meV_per_atom": 30, "magnetic_order": "none"}, "notes_on_the_results": {"notes": ["The plasma frequency is 8.57 eV in the ab plane and 7.45 along c, with a root mean square of 8.21. On their own k-mesh, these sums have 0.29 states per eV and atom at the Fermi level.", "The resistivity times λ is 9.27 × 10⁻¹⁶ Ω m² in the ab plane and 11.0 along c, with a harmonic mean of 9.79."]}, "run_times": {"this_property": ["r²SCAN single point with band energies, 3 runs (4 atoms, 576 k-points): from 7 s (bands at 105 k-points) to 11 s (bands at 320 k-points) on 4 vCPUs (AMD EPYC), summing to 27 s.", "BoltzTraP2, band interpolation and Boltzmann transport, 2 runs (4 atoms, 4 bands): 10 s (256 irreducible k-points) and 14 s (105 irreducible k-points) on 4 vCPUs (AMD EPYC).", "Together these used 3.4 vCPU-minutes."]}}